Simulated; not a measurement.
{"series": "Guests making the same hops into vacancies of amorphous W₅₀Si₂₀N₃₀, in which only the guest changes", "guest": "Ga", "host": "amorphous W₅₀Si₂₀N₃₀", "what": "One Ga atom on a site of W, hopping into a vacancy of that site's element beside it. A real glass needn't diffuse by vacancies, which can close up, above all when it's warm.", "method": "Plane-wave PAW DFT in our DFT code, in neutral cells at the host's own lattice, with a Gaussian smearing of 0.1 eV and no vibrational terms. r²SCAN relaxed the atoms to about 0.025 eV/Å, and ran climbing-image elastic bands to 0.06, at the one k-point (¼, ¼, ¼) and without the program's default test that a top has only one unstable direction. Its energies are single points with a search for lower electronic states, on a shifted 2×2×2 mesh, with a smooth cutoff centred on 510 eV, and are extrapolated to no smearing. PBEsol and RPBE have the same structures, scaled to the host's volume in that functional, with no relaxation or search of their own, so a very low barrier can come out negative. They start from r²SCAN's state, or for a foreign guest from V to Ni afresh, with a moment on it.", "search": "The learned potential PET-MAD-S 1.6 tried 24 random vacancies, each with up to three of its nearest like atoms. 24 stayed open at both ends of a hop with a barrier, and each took its easiest such hop. r²SCAN ran 12 of them for the host's own atom, and these are among those that it confirmed. So they aren't a fair sample of all its sites, and probably favour that atom over a guest. A guest starts from that atom's band. The potential also relaxed three bowed paths for it, and r²SCAN ran the lowest that went another way, if that was about as low. Other neighbours' hops, and the vacancy's way back round the guest, weren't tried.", "definitions": "The substitution energy is that of exchanging a host atom for the guest, with both elements as reservoirs. It and the binding count from any lower state to which the host relaxed once its atom was put back (host_settled_by_eV). A vacancy's formation energy is against its own element too. The binding is positive where the guest makes the vacancy cheaper to form. The barrier is the path's top over its start. The activation over the host's own atom is the guest's barrier, less that atom's on the same hop and less the binding. An element's reference is its crystal, relaxed in each functional: orthorhombic (α) Ga; body-centred cubic W. A rate is (kT/h) exp(−barrier/kT), with that prefactor assumed, for a guest that is already at the start. It ignores the hop back, and so is no rate of diffusion. Neighbours lie within 0.45 Å of the sum of the two covalent radii. Charges and volumes are Bader's, and are null where the program warned of unstable basins at or beside the guest, and for Be, whose charges proved erratic. Moments are Hirshfeld's, and in a host that is otherwise no magnet a small one on the cell alone may be an artefact. atoms_near lists those within 3.6 Å of the guest, by their x, y and z from it in Å. band is at the one k-point, and gives each image's distance of the guest from its start in Å, and its energy in eV. Of the other bands, an unfinished one was usually stopped as too high, so its top is no saddle, and one to no well ends under 0.05 eV below its top. band's_warnings are the program's own codes. estimated_change_at_a_relaxed_volume_eV comes from the pressures and the bulk modulus, and isn't included in any value.", "lab_check": "This sort of host hasn't been checked. In metallic glasses, changes between guests in the main method's mean activation over the host's own atom missed those in measured activation energies of diffusion by 105% of their size.", "known_errors": "Sites differ, and one guest's barriers in one host scatter by a median 60% of their mean. A missed path leaves a barrier too high. Twice as many bowed paths from another seed moved 48 barriers by a mean of 0.000 eV (0.0% of their mean size). Going from the one k-point to the mesh moved 1309 barriers of voids and vacancies by a mean of 0.05 eV (5% of their mean size), and a 3×3×3 mesh then moved 16 voids' barriers by a mean of 0.02 eV (1% of their mean size). VASP's r²SCAN, on the same structures, differed from 23 barriers by a mean of 0.005 eV (0.5% of their mean size). The test of a top's order left 13 voids' barriers unchanged, 12 of them in metallic glasses. Three more, in trial cells of nitrides, gave no comparison, as the repeat found a lower start. No larger cell was tried.", "note": "These cells have only 0.4 to 0.9 N beside each Si, against 2.2 to 3.2 in our W–Si–N glasses with more N. So fast a quench may leave too few Si–N bonds, and the effect on these values is untested.", "the_host": {"cells": "3 periodic cells with no surface, chosen from four or five for a low energy and no strong Bragg peak, though so small a cell can be partly ordered or demixed. Learned potentials quenched them from the melt (NEP89, under 1 GPa, at about 8 and 30 K/ps; PET-MAD-S 1.6 at about 200 K/ps), with springs to keep hot anions from pairing. The learned PET-MAD-S 1.6 annealed each briefly and kept whichever of 340 or more local disturbances, swaps of unlike atoms among them, lowered it, and r²SCAN relaxed it to about zero stress. Such a glass can still settle further, and a deposited film can be more porous, less pure or crystalline.", "atoms_in_a_cell": {"N": 33, "Si": 22, "W": 55}, "in_r²SCAN_without_spin": {"density_g_cm3": 13.04, "one_cell's_rough_bulk_modulus_GPa": 250, "states_at_the_Fermi_level_per_eV_and_atom": 0.35, "mean_Bader_charges_e": {"N": -1.6, "Si": 0.22, "W": 0.87}}}, "over_the_hops": {"on_W_sites": {"substitution_energy_eV": {"count": 4, "mean": {"r²SCAN": 0.98, "PBEsol": 0.99, "RPBE": 0.98}, "r²SCAN's_range": [0.77, 1.17], "r²SCAN's_standard_error": 0.09, "methods'_agreement_beyond_0.05_eV": {"on_each_member's_sign": {"agree": 4, "disagree": 0}, "on_each_pair's_order": {"agree": 4, "disagree": 1, "too_close_to_tell": 1}}}, "binding_to_the_vacancy_eV": {"count": 2, "mean": {"r²SCAN": 0.47, "PBEsol": 0.34, "RPBE": 0.49}, "r²SCAN's_range": [0.38, 0.57], "r²SCAN's_standard_error": 0.1, "methods'_agreement_beyond_0.05_eV": {"on_each_member's_sign": {"agree": 2, "disagree": 0}, "on_each_pair's_order": {"agree": 1, "disagree": 0}}}, "barrier_eV": {"count": 2, "mean": {"r²SCAN": 0.62, "PBEsol": 0.48, "RPBE": 0.56}, "r²SCAN's_range": [0.13, 1.12], "r²SCAN's_standard_error": 0.5, "methods'_agreement_beyond_0.05_eV": {"on_each_member's_sign": {"agree": 2, "disagree": 0}, "on_each_pair's_order": {"agree": 1, "disagree": 0}}}, "activation_over_the_host's_own_atom_eV": {"count": 2, "mean": {"r²SCAN": -1.72, "PBEsol": -1.74, "RPBE": -1.7}, "r²SCAN's_range": [-2.03, -1.42], "r²SCAN's_standard_error": 0.3, "methods'_agreement_beyond_0.05_eV": {"on_each_member's_sign": {"agree": 2, "disagree": 0}, "on_each_pair's_order": {"agree": 1, "disagree": 0}}}}}, "hops": [{"hop": 1, "cell": 1, "between_sites_of": "W", "no_barrier": "The guest hardly rests at its start, as its path rises by under 0.05 eV, on the band or in the single points.", "no_binding": "The guest's places with and without the vacancy are 1.7 Å apart, so the difference between two sites might count as binding.", "doubts": ["At the start, the guest lies over 1 Å from its place in the hop of the host's own atom.", "Some of these results are doubtful; see the notes after them."], "substitution_energy_eV": {"r²SCAN": 0.86, "PBEsol": 0.82, "RPBE": 0.78}, "barrier_of_the_host's_own_atom_eV": {"r²SCAN": 0.62, "PBEsol": 0.72, "RPBE": 0.6}, "vacancy's_formation_energy_with_no_guest_eV": {"r²SCAN": 0.87, "PBEsol": 1.11, "RPBE": 0.58}, "host_settled_by_eV": {"r²SCAN": 1.08}, "in_r²SCAN": {"with_no_vacancy": {"distance_from_the_site_Å": 0.3, "neighbours": {"N": {"count": 2, "shortest_Å": 2.06, "mean_Å": 2.06}, "Si": {"count": 1, "shortest_Å": 2.47, "mean_Å": 2.47}, "W": {"count": 4, "shortest_Å": 2.53, "mean_Å": 2.8}}, "charge_e": 0.73, "volume_Å³": 11.9, "moment_μB": 0.0}, "at_the_start": {"neighbours": {"N": {"count": 2, "shortest_Å": 2.07, "mean_Å": 2.17}, "W": {"count": 5, "shortest_Å": 2.81, "mean_Å": 2.98}}, "charge_e": 0.6, "volume_Å³": 16.0, "moment_μB": 0.0}}, "notes_on_the_results": {"doubts": ["The host settled by 1.1 eV around this guest, so its cell is no longer quite the one that other guests met."]}}, {"hop": 2, "cell": 2, "between_sites_of": "W", "barrier_eV": {"r²SCAN": 1.12, "PBEsol": 0.82, "RPBE": 1.06}, "end_over_start_eV": {"r²SCAN": -0.09, "PBEsol": -0.4, "RPBE": -0.02}, "substitution_energy_eV": {"r²SCAN": 1.17, "PBEsol": 1.11, "RPBE": 1.13}, "binding_to_the_vacancy_eV": {"r²SCAN": 0.38, "PBEsol": 0.29, "RPBE": 0.35}, "activation_over_the_host's_own_atom_eV": {"r²SCAN": -1.42, "PBEsol": -1.39, "RPBE": -1.38}, "barrier_of_the_host's_own_atom_eV": {"r²SCAN": 2.16, "PBEsol": 1.92, "RPBE": 2.09}, "vacancy's_formation_energy_with_no_guest_eV": {"r²SCAN": 1.07, "PBEsol": 1.34, "RPBE": 0.92}, "log10_of_the_hop's_rate_per_s": {"100 °C": {"r²SCAN": -2.2, "PBEsol": 1.9, "RPBE": -1.5, "spread": 4.1}, "400 °C": {"r²SCAN": 4.8, "PBEsol": 7.0, "RPBE": 5.2, "spread": 2.2}}, "in_r²SCAN": {"with_no_vacancy": {"distance_from_the_site_Å": 0.4, "neighbours": {"N": {"count": 1, "shortest_Å": 1.95, "mean_Å": 1.95}, "Si": {"count": 3, "shortest_Å": 2.57, "mean_Å": 2.61}, "W": {"count": 5, "shortest_Å": 2.57, "mean_Å": 2.85}}, "charge_e": 0.4, "volume_Å³": 12.6, "moment_μB": 0.0}, "at_the_start": {"neighbours": {"N": {"count": 1, "shortest_Å": 1.95, "mean_Å": 1.95}, "Si": {"count": 3, "shortest_Å": 2.58, "mean_Å": 2.63}, "W": {"count": 6, "shortest_Å": 2.62, "mean_Å": 2.96}}, "charge_e": 0.47, "volume_Å³": 13.1, "moment_μB": 0.0, "atoms_near": "N 1.61 1.05 -0.34; Si -0.58 -1.02 -2.30; Si -1.02 -2.37 0.44; W 1.09 -1.39 1.94; Si -2.22 1.09 1.04; W -2.60 -0.53 -0.80; W -0.21 1.35 2.53; W 1.24 -2.39 -1.18; Si 2.53 0.80 -1.78; W 1.26 3.00 0.01; N 2.50 -0.99 -1.85; W 2.59 1.00 1.74; Si -1.09 3.10 0.79; W -2.23 -0.94 2.39; N 3.01 -0.99 1.59"}, "at_the_top": {"neighbours": {"N": {"count": 1, "shortest_Å": 2.01, "mean_Å": 2.01}, "Si": {"count": 3, "shortest_Å": 2.5, "mean_Å": 2.66}, "W": {"count": 4, "shortest_Å": 2.64, "mean_Å": 2.89}}, "charge_e": 0.66, "volume_Å³": 13.5, "moment_μB": 0.0}, "moving_most_across_the_top": "Si, 2.7 Å from the guest", "at_the_end": {"neighbours": {"N": {"count": 1, "shortest_Å": 2.31, "mean_Å": 2.31}, "W": {"count": 7, "shortest_Å": 2.53, "mean_Å": 2.8}}, "charge_e": 0.32, "volume_Å³": 13.3, "moment_μB": 0.0}, "jump_Å": 3.53, "neighbours_left_behind": 9, "other_atoms_that_moved_over_1_Å": ["Si 2.6"], "band": [[0.0, 0.0], [0.5, 0.29], [1.1, 0.77], [1.6, 1.12], [2.0, 0.92], [2.9, 0.5], [3.3, -0.01], [3.5, -0.25], [3.5, -0.32]], "moved_with_spin": false, "rise_in_the_cell's_pressure_from_start_to_top_GPa": -1.07, "estimated_change_at_a_relaxed_volume_eV": {"barrier": -0.04}}, "notes_on_the_results": {"doubts": ["At the end, a host atom lies over 1 Å from its place in the hop of the host's own atom."]}}, {"hop": 3, "cell": 2, "between_sites_of": "W", "no_barrier": "The guest hardly rests at its start, as its path rises by under 0.05 eV, on the band or in the single points.", "no_binding": "The pair falls from its start with hardly any barrier, so that is no resting place.", "substitution_energy_eV": {"r²SCAN": 0.77, "PBEsol": 0.94, "RPBE": 0.93}, "barrier_of_the_host's_own_atom_eV": {"r²SCAN": 0.49, "PBEsol": 0.6, "RPBE": 0.44}, "in_r²SCAN": {"with_no_vacancy": {"distance_from_the_site_Å": 0.4, "neighbours": {"N": {"count": 4, "shortest_Å": 1.89, "mean_Å": 1.99}, "W": {"count": 6, "shortest_Å": 2.83, "mean_Å": 3.01}}, "charge_e": 1.56, "volume_Å³": 9.2, "moment_μB": 0.0}, "at_the_start": {"neighbours": {"N": {"count": 3, "shortest_Å": 1.86, "mean_Å": 2.01}, "W": {"count": 4, "shortest_Å": 2.54, "mean_Å": 2.89}}, "charge_e": 1.11, "volume_Å³": 12.4, "moment_μB": 0.0, "atoms_near": "N 1.50 -0.99 -0.50; N -1.27 1.58 -0.35; N -1.07 -1.63 -0.80; W -1.55 1.08 1.70; W -1.65 -2.05 1.18; W 0.68 -2.75 -0.55; N -0.08 0.46 -2.98; Si 0.90 2.26 2.04; W -0.17 3.26 0.04; W -1.27 -1.22 -2.94; N 0.56 -2.33 -2.58; W 0.42 -0.78 3.48"}}}, {"hop": 4, "cell": 3, "between_sites_of": "W", "doubts": ["Some of these results are doubtful; see the notes after them."], "barrier_eV": {"r²SCAN": 0.13, "PBEsol": 0.14, "RPBE": 0.06}, "end_over_start_eV": {"r²SCAN": -0.69, "PBEsol": -0.53, "RPBE": -0.6}, "substitution_energy_eV": {"r²SCAN": 1.1, "PBEsol": 1.1, "RPBE": 1.07}, "binding_to_the_vacancy_eV": {"r²SCAN": 0.57, "PBEsol": 0.4, "RPBE": 0.63}, "activation_over_the_host's_own_atom_eV": {"r²SCAN": -2.03, "PBEsol": -2.08, "RPBE": -2.01}, "barrier_of_the_host's_own_atom_eV": {"r²SCAN": 1.58, "PBEsol": 1.82, "RPBE": 1.44}, "vacancy's_formation_energy_with_no_guest_eV": {"PBEsol": 1.72, "RPBE": 1.43}, "log10_of_the_hop's_rate_per_s": {"100 °C": {"r²SCAN": 11.2, "PBEsol": 11.0, "RPBE": 12.1, "spread": 1.1}, "400 °C": {"r²SCAN": 12.2, "PBEsol": 12.1, "RPBE": 12.7, "spread": 0.6}}, "in_r²SCAN": {"with_no_vacancy": {"distance_from_the_site_Å": 0.2, "neighbours": {"N": {"count": 1, "shortest_Å": 2.04, "mean_Å": 2.04}, "Si": {"count": 3, "shortest_Å": 2.54, "mean_Å": 2.6}, "W": {"count": 7, "shortest_Å": 2.76, "mean_Å": 3.0}}, "charge_e": 0.56, "volume_Å³": 12.7, "moment_μB": 0.0}, "at_the_start": {"neighbours": {"N": {"count": 1, "shortest_Å": 2.08, "mean_Å": 2.08}, "Si": {"count": 2, "shortest_Å": 2.6, "mean_Å": 2.63}, "W": {"count": 5, "shortest_Å": 2.7, "mean_Å": 2.85}}, "charge_e": 0.42, "volume_Å³": 13.8, "moment_μB": 0.0, "atoms_near": "N -0.17 -0.33 -2.05; Si -1.41 0.84 2.02; N 1.70 -1.96 0.32; Si -2.49 0.84 -0.43; W 2.58 -0.13 0.80; W -2.33 -1.35 0.84; Si 1.35 2.35 -0.74; W 1.67 0.41 -2.31; W 0.30 -0.86 2.76; W -0.12 -2.92 0.40; N -2.07 1.37 -2.10; W -0.24 -2.18 -2.67"}, "at_the_top": {"neighbours": {"Si": {"count": 3, "shortest_Å": 2.46, "mean_Å": 2.57}, "W": {"count": 5, "shortest_Å": 2.65, "mean_Å": 3.0}}, "charge_e": 0.23, "volume_Å³": 15.6, "moment_μB": 0.0, "atoms_near": "Si -1.61 0.15 1.86; Si 1.19 1.86 -1.34; N -0.27 -0.94 -2.39; W 2.48 -0.76 0.53; Si -2.56 0.18 -0.75; W 0.20 -1.49 2.45; N 1.58 -2.56 0.04; W 1.53 -0.24 -2.60; W -2.45 -1.98 0.57; W -2.26 2.21 0.63; N -2.20 0.74 -2.41; W -0.22 -3.49 0.10"}, "moving_most_across_the_top": "the guest", "at_the_end": {"neighbours": {"Si": {"count": 2, "shortest_Å": 2.43, "mean_Å": 2.58}, "W": {"count": 6, "shortest_Å": 2.64, "mean_Å": 2.85}}, "charge_e": -0.05, "volume_Å³": 16.9, "moment_μB": 0.0}, "jump_Å": 2.01, "neighbours_left_behind": 5, "other_atoms_that_moved_over_1_Å": [], "band": [[0.0, 0.0], [0.2, 0.04], [0.5, 0.13], [0.7, 0.15], [1.0, 0.07], [1.1, 0.01], [1.4, -0.2], [1.7, -0.48], [1.8, -0.61], [2.0, -0.67], [2.0, -0.68]], "moved_with_spin": false, "rise_in_the_cell's_pressure_from_start_to_top_GPa": 0.15, "estimated_change_at_a_relaxed_volume_eV": {"barrier": 0.0}}, "notes_on_the_results": {"doubts": ["At the end, the guest lies over 1 Å from its place in the hop of the host's own atom."]}}], "run_times": ["r²SCAN relaxations and elastic bands in our DFT code, for a hop into a vacancy, 4 runs (109 atoms): 31 to 70 s each on one H200.", "searches for lower electronic states, and single points in r²SCAN, PBEsol and RPBE, in our DFT code, 4 runs (109 atoms): 2,200 to 2,543 s each on 16 vCPUs (AMD EPYC).", "a search for paths on the learned potential PET-MAD-S 1.6, 4 runs (109 atoms): 384 to 466 s each on 4 vCPUs (Intel Xeon).", "r²SCAN relaxations and elastic bands in our DFT code, for a hop into a vacancy, 4 runs (109 atoms): 33 to 66 s each on one H100.", "searches for lower electronic states, and single points in r²SCAN, PBEsol and RPBE, in our DFT code, 9 runs (109 to 110 atoms): 30 to 100 s each on one H100.", "r²SCAN relaxations in our DFT code, of a guest on the host's site, 4 runs (110 atoms): 151 to 464 s each on 8 vCPUs (AMD EPYC 9755).", "r²SCAN relaxation of an element's crystal in our DFT code, 2 runs (1 to 4 atoms): 9 to 23 s each on 8 vCPUs (AMD EPYC).", "PBEsol relaxation of an element's crystal in our DFT code, 2 runs (1 to 4 atoms): 7 to 18 s each on 8 vCPUs (AMD EPYC).", "RPBE relaxation of an element's crystal in our DFT code, 2 runs (1 to 4 atoms): 8 to 18 s each on 8 vCPUs (AMD EPYC).", "searches for lower electronic states, and single points in r²SCAN, PBEsol and RPBE, in our DFT code, 3 runs (110 atoms): 29 to 40 s each on one H200."]}